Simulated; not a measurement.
{"formula": "BaSrPb2I8", "space_group": "P2/m", "property": "Bader charges", "method": {"name": "r²SCAN+rVV10, with Bader's analysis of the density", "program": "our DFT code", "known_error": "In our tests on over 100 crystals, our DFT code's and VASP's mean charges of an element differed by 0.01 e in the median, and by about 0.3 e at most, in perchlorates, where our DFT code's match a calculation with all the electrons."}, "notes": ["Sites are numbered by element in the order of the structure's list, and are given only where an element's atoms differ by 0.05 e or more.", "A Bader charge is not an oxidation state: in a salt it's usually smaller, and in an alloy it also counts how the atoms share the space.", "Our own script averages the atoms' charges, and gives any maximum of the density on a bond between two like atoms of a non-metal or metalloid to those atoms.", "The values leave out spin–orbit coupling.", "The remaining notes are on the crystal's structure and ground state.", "Without spin–orbit coupling, the gap in r²SCAN+rVV10 of a halide of Tl or Pb is typically about 10% too narrow.", "With spin–orbit coupling a gap in r²SCAN+rVV10 is usually too narrow, so it needn't be nearer the real one than the gap without."], "values": {"mean_charges_e": {"Ba": 1.51, "Sr": 1.55, "Pb": 1.06, "I": -0.65}, "charges_of_unlike_sites_e": {"I1": -0.61, "I2": -0.61, "I3": -0.69}, "mean_basin_volumes_Å3": {"Ba": 29.5, "Sr": 20.6, "Pb": 27.2, "I": 55.3}}, "structure": {"cell": {"a": 7.38, "b": 9.694, "c": 7.796, "beta": 90.34}, "sites": [["Ba", "1a", 0, 0, 0], ["Sr", "1b", 0, 0.5, 0], ["Pb", "2l", 0.5, 0.2549, 0.5], ["I", "2m", 0.2548, 0, 0.6339], ["I", "2n", 0.2463, 0.5, 0.6471], ["I", "4o", 0.2645, 0.261, 0.1515]], "relaxed_in": "r²SCAN+rVV10", "starting_structure": "a calculated one from the Alexandria database"}, "ground_state": {"method": "r²SCAN+rVV10", "program": "our DFT code", "energy_above_hull_meV_per_atom": 65, "magnetic_order": "none"}, "run_times": {"this_property": ["Our DFT code, r²SCAN+rVV10 single point with Bader charges (12 atoms, 72 k-points): 35 s on 16 vCPUs (Intel Xeon)."]}}